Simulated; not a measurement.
{"formula": "Pt2O3", "space_group": "Cmmm", "property": "optical response and colour of a metal", "method": {"name": "r²SCAN", "program": "dft", "known_error": "In our tests on 21 metals, its reflectance near 633 nm missed the measured one by 4 percentage points in the median, but by 19 to 28 in copper, TiN and AuAl₂, and in an earlier test by 38 in VN."}, "notes": ["The spectrum is that of independent particles, without local fields or spin–orbit coupling. The free electrons' damping isn't calculated, but taken as 0.1 eV. The transitions between bands are smeared by 0.1 eV, and their lifetimes, which would smooth peaks and dips, are left out.", "A reflectance is a flat surface's at normal incidence, and the colour is that of its mirror reflection in daylight. They and ε are means over polarisations. The film is free-standing and has that mean ε, and the sunlight is AM1.5G. The sphere is far smaller than the wavelength, and a value for a range is a mean over photon energy. The dip is the lowest clear local minimum from 390 to 750 nm, and its place is only rough.", "The lowest plasmon is taken as the first energy at which ε₁ rises through zero with an ε₂ under 2, or under 5 if that zero is sharp."], "structure": {"cell": {"a": 7.483, "b": 10.132, "c": 3.111}, "sites": [["Pt", "2a", 0, 0, 0], ["Pt", "2b", 0.5, 0, 0], ["Pt", "4f", 0.25, 0.25, 0.5], ["O", "4j", 0, 0.1371, 0.5], ["O", "8p", 0.1944, 0.3687, 0]], "relaxed_in": "r²SCAN", "starting_structure": "a calculated one from the Alexandria database"}, "values": {"unscreened_plasma_energy_of_free_electrons_eV": 1.88, "least_unscreened_plasma_energy_over_polarisations_eV": 1.18, "polarisation_of_plasmon_and_onset": "along a", "lowest_plasmon_eV": null, "interband_onset_eV": null, "reflectance_percent": {"450 nm": 30, "550 nm": 39, "633 nm": 43, "650 nm": 42}, "permittivity_at_633_nm": {"ε1": 7.7, "ε2": 15}, "dip_in_reflectance": {"wavelength_nm": 460, "reflectance_percent": 29}, "interband_ε2": {"0.5 eV": 19, "0.75 eV": 10, "1 eV": 14, "1.25 eV": 9.2, "1.5 eV": 10, "2 eV": 15, "3 eV": 9.5, "5 eV": 4.4}, "colour_CIELAB": {"L*": 69, "a*": 2, "b*": 11, "C*": 11}, "sunlight_absorbed_by_an_opaque_piece_percent": 60, "daylight_through_a_10_nm_film_percent": 38, "width_of_hyperbolic_range_eV": 0.19, "absorption_of_a_small_sphere_in_water_um2_per_um3": {"400 to 700 nm": 17, "700 to 1350 nm": 6.1}, "mean_interband_ε2_from_800_to_2500_nm": 12}, "ground_state": {"method": "r²SCAN", "program": "dft", "energy_above_hull_meV_per_atom": 124, "magnetic_order": "none"}, "notes_on_the_results": {"notes": ["The free electrons' plasma energy is 1.88 eV (2.2 along a, 1.2 along b and 2.1 along c). The plasmon is given for light polarised along a, where the crystal conducts best. That polarisation's ε₁ first rises through zero at 0.61 eV, but with an ε₂ of 12 that is too damped to count as a plasmon. That polarisation has no plasmon up to 24 eV.", "Up to 8 eV, the mean ε₂ of the transitions between bands has local peaks of 15 at 2.0 eV, 9.7 at 3.0 eV and 6.1 at 6.9 eV. For light polarised along a, the ε₂ of the transitions between bands is already over 1 at 0.3 eV, the lowest energy that is looked at, so no onset is given.", "At 633 nm, depending on the polarisation, it reflects 40% along a, 47% along b and 42% along c, a contrast of 8 points by the unrounded values.", "Between 0.5 and 5 eV, a small sphere of it in water absorbs with its most prominent peak at 4.31 eV, where its cross-section for each volume is 49 μm² per μm³ and ε is −0.40 + 5.7i for the polarisation that absorbs most. The sphere's plasmon needs ε₁ near −3.5 and a small ε₂.", "From 0.65 eV to 0.84 eV the crystal is hyperbolic: ε₁ is negative for one polarisation and positive for another, and in both larger in size than ε₂. The loss matters least at 0.72 eV, where ε is 8.4 + 11i along a, 17 + 11i along b and −16 + 11i along c. Its lower end is set by the negative ε₁, and just beyond it ε is −23 + 23i along c. Its upper end is set by the negative ε₁, and just beyond it ε is −4.8 + 4.9i along c."]}, "run_times": {"this_property": ["r²SCAN single point with independent-particle optics (10 atoms, 480 k-points, 240-point k-mesh for the optics, 114 bands, k·p interpolation between the k-points): 1.7 min on 4 vCPUs (Intel Xeon)."]}}